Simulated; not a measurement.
{"formula": "PbVO2(SeO3)F", "space_group": "Pbca", "property": "spin–orbit splittings at the band edges", "method": {"name": "r²SCAN with spin–orbit coupling", "program": "dft", "known_error": "In our tests on 11 semiconductors with no atom heavier than tellurium, r²SCAN's split-off energies were typically 5% under the measured ones (in Carrier and Wei, arXiv:cond-mat/0403409), while its gaps are usually too narrow, and its spin splittings have had only one test against measurement (Sakano et al., arXiv:1205.3005)."}, "notes": ["The bands, and so the gap, were made self-consistent with spin–orbit coupling, with no atom moved.", "The crystal has an inversion, which with time reversal keeps every level twofold, so no band's spins are split.", "The remaining notes are on the crystal's structure and ground state.", "In our tests on thirteen oxides of pentavalent V, the gap in r²SCAN was from 13% narrower than the measured one to 30% wider, and more often wider."], "structure": {"cell": {"a": 8.159, "b": 12.974, "c": 9.848}, "sites": [["Pb", "8c", 0.1463, 0.1744, 0.2387], ["V", "8c", 0.0821, 0.5969, 0.9492], ["Se", "8c", 0.1733, 0.5884, 0.5517], ["O", "8c", 0.0463, 0.016, 0.3732], ["O", "8c", 0.1323, 0.6074, 0.3873], ["O", "8c", 0.139, 0.1515, 0.5669], ["O", "8c", 0.1766, 0.6676, 0.8386], ["O", "8c", 0.2313, 0.0409, 0.055], ["F", "8c", 0.0974, 0.7011, 0.0999]], "relaxed_in": "r²SCAN", "starting_structure": "a measured one from the Crystallography Open Database"}, "values": {"r²SCAN_gap_without_the_coupling_eV": 3.01, "r²SCAN_gap_with_the_coupling_eV": 2.98, "valence_top_at": "Γ", "conduction_bottom_at": "Γ", "valence_spin_splitting_meV": 0, "valence_spin_splitting_coefficient_α_eV_Å": 0, "conduction_spin_splitting_meV": 0, "conduction_spin_splitting_coefficient_α_eV_Å": 0}, "measured": ["Measured on PbVO2(SeO3)F (orthorhombic): band gap 2.69 eV."], "ground_state": {"method": "r²SCAN", "program": "dft", "energy_above_hull_meV_per_atom": 0, "magnetic_order": "none"}, "notes_on_the_results": {"notes": ["Without the coupling, neither edge is a threefold level that lies clear of the other bands, so no split-off energy is given."]}, "run_times": {"this_property": ["r²SCAN+SOC single point with band energies (72 atoms, 12 k-points, with a search for the band edges over many further k-points): 2.7 min on 16 vCPUs (Intel Xeon)."]}}